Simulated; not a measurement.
{"formula": "TlNiO3", "space_group": "Pnma", "property": "surface energy and work function", "of": {"face": "(1 0 0)", "termination": "2 O, with TlO at 0.87 Å beneath it as cut"}, "method": {"name": "r²SCAN on a slab", "program": "dft", "known_error": "In our r²SCAN tests on four faces of Fe and Ni, work functions were 0.25 to 1.0 eV too low, and Fe's mean surface energy matched measurement; other magnets' are untested."}, "notes": ["The slab was started in the crystal's magnetic order, and no other was tried at the face.", "The surface stress is rough: in our test on one face of a metal, it went from 0.8 to 1.9 N/m with the mesh and the thickness.", "The moments are sizes, for each element's outermost atoms, however deep those lie. Each is within a sphere whose radius is about 0.4 of its atom's shortest bond, so a change in that bond at the face changes the value by that alone.", "The cut breaks 15.1 Tl–O (2.29 to 2.45 Å) and 10.1 Ni–O (1.94 Å) bonds per nm², for the two new faces together.", "The slab's atoms weren't shaken in DFT, so any distortion that orders the orbitals at the face may have been missed. In our tests with a U on six faces whose ions have a choice of orbitals, shaking lowered two surface energies, by 12 and 23%.", "The slab is bare and stoichiometric. A learned potential (PET-OMat) chose its cut and starting positions, from which r²SCAN relaxed it. A reconstruction may have been missed, and no other thickness was tried.", "The values leave out spin–orbit coupling.", "The remaining notes are on the crystal's structure and ground state.", "The measured crystal that matches it was made under high pressure, and may be only metastable at normal pressure.", "Without a U, r²SCAN can turn an insulating oxide or halide with moments into a metal.", "r²SCAN can give a metal moments that are too large, or that the real one lacks, and can choose the wrong order."], "caution": "Some of these results are doubtful; see the notes after them.", "structure": {"cell": {"a": 5.35, "b": 7.572, "c": 5.236}, "sites": [["Tl", "4c", 0.0476, 0.25, 0.4849], ["Ni", "4a", 0, 0, 0], ["O", "4c", 0.4591, 0.25, 0.6023], ["O", "8d", 0.2076, 0.5559, 0.7048]], "relaxed_in": "r²SCAN", "starting_structure": "a measured one from the Crystallography Open Database", "slab": {"atoms": 40, "thickness_A": 10.7, "surface_cell": {"a": 5.24, "b": 7.57, "gamma": 90.0}}}, "values": {"surface_energy_J_per_m2": 1.17, "work_function_eV": 6.12, "tensile_surface_stress_averaged_over_directions_N_per_m": 2.0, "outer_atoms_move_out_from_slab_middle_A": {"O": -0.19}, "moment_within_spheres_of_topmost_atoms_μB": {"Ni": 0.92}, "their_moment_within_spheres_in_the_crystal_μB": {"Ni": 0.97}}, "ground_state": {"method": "r²SCAN", "program": "dft", "energy_above_hull_meV_per_atom": 33, "magnetic_order": "ferromagnetic"}, "notes_on_the_results": {"notes": ["In r²SCAN+U (U = 2.4 eV on Ni) the crystal is a metal. Here it's relaxed and cut without the U, which our slabs keep only for closed shells, or for magnets with a clear gap. The slab's d or f electrons may still have settled in other orbitals than the crystal's, which isn't checked directly."]}, "run_times": {"this_property": ["The learned potential PET-OMat, first guess at the structure, which DFT may not use (20 atoms): 8 s on 4 vCPUs (AMD EPYC).", "The learned potential PET-OMat, screening and relaxations of candidate slabs, 4 runs: from 98 s (at most 96 atoms, 1 face) to 3.8 min (at most 96 atoms, 10 faces) on 16 vCPUs (AMD EPYC), summing to 9.7 min.", "r²SCAN relaxation in a fixed cell, 3 runs (spin-polarised, cell with vacuum): from 76 s (40 atoms, 35 k-points, 6 steps) to 5.4 min (80 atoms, 20 k-points, 8 steps) on 16 vCPUs (AMD EPYC), summing to 8.6 min.", "r²SCAN single point, 6 runs (spin-polarised): from 45 s (20 atoms, 1,089 k-points) to 5.0 min (80 atoms, 48 k-points, cell with vacuum) on 16 vCPUs, summing to 15 min.", "Together these used 9.0 vCPU-hours.", "These runs were for 3 cuts of its faces together."]}}